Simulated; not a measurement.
{"formula": "Ca3PdAg2", "space_group": "Cmmm", "property": "plasma frequency and Fermi velocity", "method": {"name": "r²SCAN", "program": "The DFT code and BoltzTraP2 26.3.1", "known_error": "In our tests on 28 metals, its plasma frequencies missed the measured ones by 13% in the median and were mostly too high, most of all in the magnets Fe and FeSn, at 1.7 and 2.6 times the measured."}, "notes": ["BoltzTraP2 interpolated the bands from 2236 irreducible k-points. The sums over the Fermi surface are at 300 K, without spin–orbit coupling. The plasma frequency is Drude's, unscreened. All electrons are taken to have one mean free path λ, which isn't calculated. Correlations that make electrons heavier are left out."], "values": {"plasma_frequency_eV": 5.29, "rms_fermi_velocity_1e5_m_per_s": 6.45, "resistivity_times_mean_free_path_1e-16_ohm_m2": 12.9, "lowest_plasma_frequency_eV": 5.26, "highest_plasma_frequency_eV": 5.31, "resistivity_times_mean_free_path_along_best_axis_1e-16_ohm_m2": 12.3, "resistivity_times_mean_free_path_along_worst_axis_1e-16_ohm_m2": 13.3}, "structure": {"cell": {"a": 5.109, "b": 15.321, "c": 7.304}, "sites": [["Ca", "4k", 0, 0, 0.2431], ["Ca", "8n", 0, 0.3298, 0.2385], ["Pd", "4i", 0, 0.1636, 0], ["Ag", "2b", 0.5, 0, 0], ["Ag", "2c", 0.5, 0, 0.5], ["Ag", "4j", 0, 0.1658, 0.5]], "relaxed_in": "r²SCAN", "starting_structure": "a calculated one from the Alexandria database"}, "ground_state": {"method": "r²SCAN", "program": "dft", "energy_above_hull_meV_per_atom": 28, "magnetic_order": "none"}, "notes_on_the_results": {"notes": ["The plasma frequency is 5.31 eV along a, 5.30 along c and 5.26 along b, with a root mean square of 5.29. On their own k-mesh, these sums have 0.61 states per eV and atom at the Fermi level.", "The resistivity times λ is 12.3 × 10⁻¹⁶ Ω m² along c, 13.1 along a and 13.3 along b, with a harmonic mean of 12.9."]}, "run_times": {"this_property": ["r²SCAN single point with band energies, 11 runs (12 atoms, 160 k-points): from 12 s (bands at 60 k-points) to 61 s (bands at 320 k-points) on 16 vCPUs, summing to 5.5 min.", "BoltzTraP2, band interpolation and Boltzmann transport, 5 runs (12 atoms, 8 bands): from 8 s (60 irreducible k-points) to 30 s (2,236 irreducible k-points) on 4 vCPUs (AMD EPYC), summing to 66 s.", "Together these used 92 vCPU-minutes."]}}